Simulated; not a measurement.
{"formula": "CrAu3", "space_group": "I4/mmm", "property": "magnetic ground state among collinear orders", "method": {"name": "r²SCAN", "program": "dft", "known_error": "On metals of V to Ni other than oxides and halides in our tests, it told rightly whether a magnet has a net moment or is an antiferromagnet in 82 of 96, made strong magnets' net moments 14% too large on average, and gave moments to 13 of 22 that have no magnetic order. Its competing phases and elements may have used one too. Put on one zero, their energies agreed within 0.13 meV per atom in nine of ten, but about one magnetic run in fifty ended in another state."}, "notes": ["The moments are spins alone, and a site's is that within a sphere whose radius is about 0.4 of its atom's shortest bond.", "A label such as Au1 counts that element's sites, in the structure's order.", "The values with spin–orbit coupling rest on a further run, with no atom moved and the spins started along c. All the others leave it out.", "r²SCAN puts the magnetic metals Cr, Fe and Co too low in energy beside many of their compounds, so one that has been made can seem unstable, most of all where that element is among its competing phases.", "r²SCAN can give a metal moments that are too large, or that the real one lacks, and can choose the wrong order."], "caution": "Some of these results are doubtful; see the notes after them.", "values": {"magnetic_order": "antiferromagnetic", "kind_of_order_is_decided_in_this_method": true, "net_moment_μB_per_formula_unit": 0.0, "site_moments_μB": {"Cr": [3.83, -3.83], "Au1": [0.1, -0.1], "Au3": [0.1, -0.1]}, "with_spin_orbit": {"sizes_of_spin_moments_μB": {"Cr": 3.82}}, "without_it_on_the_same_k_points": {"sizes_of_spin_moments_μB": {"Cr": 3.84}}, "list_of_orders": [{"order": "the ground state's order (spins opposed in none of the Cr–Cr pairs at 4.08 Å, none at 4.11 Å and all at 4.94 Å)", "energy_meV_per_magnetic_atom": -77}, {"order": "parallel spins", "energy_meV_per_magnetic_atom": 0}, {"order": "spins opposed in all of the Cr–Cr pairs at 4.08 Å, all at 4.11 Å and half at 4.94 Å", "energy_meV_per_magnetic_atom": 27}, {"order": "spins opposed in none of the Cr–Cr pairs at 4.08 Å, all at 4.11 Å and half at 4.94 Å", "energy_meV_per_magnetic_atom": 29}]}, "structure": {"cell": {"a": 4.119, "c": 16.017}, "sites": [["Cr", "4e", 0, 0, 0.1268], ["Au", "4c", 0, 0.5, 0], ["Au", "4d", 0, 0.5, 0.25], ["Au", "4e", 0, 0, 0.3759]], "relaxed_in": "r²SCAN", "starting_structure": "a calculated one from the Alexandria database"}, "ground_state": {"method": "r²SCAN", "program": "dft", "energy_above_hull_meV_per_atom": 5}, "notes_on_the_results": {"notes": ["By their coarse meshes of k-points, the list's energies can be several meV off.", "Spins are parallel out to 4.12 Å, and opposed in all of the Cr–Cr pairs at 4.90 Å and in none at 5.79 Å. The spins form (001) layers 4.1 Å apart, two up and two down.", "This is the lowest state found from eight collinear starts. The list's distances and energies, per Cr, are from rougher runs with fewer k-points, on the structure relaxed from parallel spins. With the two compared states relaxed and with the full k-points, this state lies 73 meV per Cr below parallel spins. The list leaves out further states, from +33 up."]}}